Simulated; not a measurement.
{"material": "amorphous Er₀.₇Si₀.₃O₁.₆₅ on monolayer WS₂", "family": "amorphous insulators on monolayer channels", "design": {"channel": "WS2", "host": "Er", "guest": "Si", "share": 0.3, "nitrogen": 0}, "what": "one periodic stack of amorphous Er₀.₇Si₀.₃O₁.₆₅ and monolayer WS₂, with two interfaces", "formula": "Er30W12H8O75S24Si13", "method": "A stack is periodic, with one perfect trigonal prismatic sheet of 12 formula units between the two faces of a film of the insulator. The film was melted and quenched alone by the learned potential PET-MAD, with every mass set to 25 u, and four hydrogens on each face, which extra anions balance (two H₂O in an oxide). Restraints kept it within 21 Å, the anions apart, and each hydrogen on an anion near its face. That potential, with D3's dispersion, laid the sheet on the film and set the stack's height. Then r²SCAN+rVV10 relaxed its atoms for up to about eight steps at Γ, and r²SCAN at one other k-point lined up the sheet and the film's middle by the potentials at their atoms. The insulator's edges are medians over 6 cells of the glass alone, which PET-MAD quenched and r²SCAN relaxed. They are from PBE0 with 1/ε∞ of exact exchange, in one snapshot of PET-MAD's zero-point and 300 K vibrations. The sheet is cut from the 2H crystal, as r²SCAN+rVV10 relaxes that. Its edges are the free sheet's in HSE06, each moved as spin–orbit coupling moves r²SCAN's. The code is our DFT code, but for the crystal, the spin–orbit shifts and the glass's ε∞, which are VASP's.", "check_against_measurements": {"summary": "This method failed its check, against 20 barriers for holes by photoemission on MoS₂ and WS₂ of one or more layers. A change of insulator was 1.31 eV off (root mean square), where 0.5 was allowed and predicting no change gives 1.28. The values were 1.0 eV off, and the worst, one each of TiO₂ and ZnO, 2.5 eV. Three changes of channel on silica were 0.95 eV off, against 0.57. Six conduction edges by internal photoemission were from 0.4 eV too low to 1.4 eV too high. These figures are from before hydrogen was tethered to the anions in the melt. The channel's gap, which the barrier for electrons subtracts, is unchecked, as are the density, the permittivity and the bonds.", "properties": {}}, "known_limit": "Where our DFT code holds a lanthanide's 4f shell in the core, it uses pslibrary's PAW files with an added f projector. That projector was set by agreement with VASP, so a repeat in VASP isn't wholly independent.", "caveats": ["The barriers rest on the dipoles of the film's faces, which the potential and the assumed amount of hydrogen set, and the standard errors leave that out. The potential feels no long-range field, and nothing keeps a film unpolarised. So a stack's barriers are for the film's middle, between faces whose own can differ by 2 eV. An insulator that is grown on a sheet may meet it quite differently, and its screening of the sheet's gap isn't included.", "A stack has a gap if r²SCAN gives it over 0.3 eV at its one k-point. The others are averaged in, and the mean is unsound if they are the majority.", "The learned potential treated Er as Y. DFT has Er with its 4f shell in the core, so the edges leave out any 4f levels.", "By our own rule, a cell is partly crystallised if its cations' strongest Bragg peak is over half a perfect crystal's. Glassy ones have 0.15 to 0.4 of it, and some lie between.", "The hybrid's gaps of these glasses can miss those of real films by about 2 eV either way. Silica's is 9.9 eV against a measured 8.9 (Afanas'ev and Stesmans, 2000).", "The quick quench leaves defects in some films, such as molecules of water, or silicon with under four anions."], "this_stack": {"electron_barrier_ev": 2.79, "hole_barrier_ev": 1.602, "r2scan_gap_at_one_k_point_ev": 2.447}, "mean_of_all_stacks": {"electron_barrier_ev": 2.783, "hole_barrier_ev": 1.609, "percent_with_a_gap": 100.0}, "partly_crystallised": false, "strongest_bragg_peak_of_the_cations": 0.172, "closest_pair_across_without_hydrogen": {"atoms": "S–O", "angstrom": 2.92}, "hydrogens_on_no_anion": 0, "quench_ps": 13.8, "structure_from_learned_potential": {"lattice_angstrom": [[10.97, 0.0, 0.0], [-5.485, 9.5, 0.0], [0.0, 0.0, 25.507]], "sites_fractional": [["W", 0.1768, 0.6607, 0.0486], ["S", 0.8431, 0.3267, 0.9882], ["S", 0.844, 0.3275, 0.1105], ["W", 0.344, 0.9935, 0.0494], ["S", 0.0096, 0.6597, 0.9877], ["S", 0.0104, 0.661, 0.1094], ["W", 0.1772, 0.1602, 0.0497], ["S", 0.8426, 0.8259, 0.9878], ["S", 0.8451, 0.8277, 0.1104], ["W", 0.3442, 0.4948, 0.051], ["S", 0.0105, 0.1596, 0.9878], ["S", 0.0102, 0.1602, 0.11], ["W", 0.5094, 0.8266, 0.0494], ["S", 0.178, 0.4932, 0.9888], ["S", 0.1754, 0.4942, 0.1106], ["W", 0.5121, 0.3275, 0.0507], ["S", 0.1794, 0.9955, 0.9878], ["S", 0.1766, 0.993, 0.1103], ["W", 0.6775, 0.6607, 0.0498], ["S", 0.3465, 0.3293, 0.9913], ["S", 0.3436, 0.3268, 0.1117], ["W", 0.8436, 0.9927, 0.0491], ["S", 0.5096, 0.6592, 0.9888], ["S", 0.5112, 0.6623, 0.1113], ["W", 0.6774, 0.1603, 0.0497], ["S", 0.3444, 0.8281, 0.9874], ["S", 0.341, 0.8257, 0.1095], ["W", 0.8434, 0.4935, 0.0492], ["S", 0.5117, 0.1612, 0.989], ["S", 0.5103, 0.1591, 0.1112], ["W", 0.0103, 0.8274, 0.0485], ["S", 0.6759, 0.4931, 0.9886], ["S", 0.679, 0.4953, 0.1113], ["W", 0.0097, 0.3264, 0.0492], ["S", 0.6762, 0.9933, 0.9882], ["S", 0.6773, 0.9935, 0.1102], ["O", 0.5911, 0.8595, 0.6194], ["O", 0.4519, 0.8726, 0.7049], ["O", 0.5314, 0.655, 0.295], ["Er", 0.9138, 0.6938, 0.4251], ["O", 0.4261, 0.9828, 0.5397], ["Er", 0.6447, 0.9708, 0.7871], ["O", 0.8929, 0.6896, 0.88], ["Er", 0.8139, 0.2721, 0.4654], ["Si", 0.9883, 0.7511, 0.2709], ["O", 0.7726, 0.4256, 0.8477], ["O", 0.1197, 0.1832, 0.5269], ["Er", 0.7281, 0.0535, 0.5817], ["O", 0.1328, 0.249, 0.3818], ["O", 0.4064, 0.2515, 0.6799], ["O", 0.1047, 0.797, 0.2246], ["Er", 0.7897, 0.7129, 0.5798], ["Si", 0.024, 0.8029, 0.8448], ["Er", 0.2582, 0.7931, 0.7696], ["Er", 0.5047, 0.9481, 0.4672], ["Er", 0.8813, 0.8593, 0.7377], ["O", 0.5731, 0.1939, 0.4652], ["O", 0.0361, 0.3891, 0.4762], ["Er", 0.4853, 0.0978, 0.6975], ["Er", 0.8988, 0.9195, 0.3379], ["O", 0.7713, 0.3095, 0.5453], ["Er", 0.5584, 0.6798, 0.3906], ["O", 0.2851, 0.1179, 0.3669], ["O", 0.3472, 0.7959, 0.2969], ["Er", 0.1016, 0.4364, 0.5605], ["O", 0.4751, 0.494, 0.8473], ["O", 0.0039, 0.058, 0.7712], ["O", 0.0954, 0.2648, 0.6974], ["O", 0.5592, 0.6211, 0.5593], ["O", 0.6223, 0.0176, 0.2916], ["O", 0.9001, 0.4638, 0.7124], ["O", 0.9272, 0.2347, 0.6058], ["O", 0.7762, 0.1935, 0.374], ["O", 0.6351, 0.3657, 0.3289], ["O", 0.0647, 0.8458, 0.3225], ["O", 0.8947, 0.7505, 0.658], ["Er", 0.5813, 0.3642, 0.4169], ["O", 0.7113, 0.7785, 0.8036], ["Er", 0.7964, 0.3774, 0.6279], ["O", 0.0621, 0.398, 0.3175], ["O", 0.2647, 0.2183, 0.8212], ["O", 0.0656, 0.9627, 0.865], ["O", 0.8042, 0.4531, 0.4238], ["Er", 0.4805, 0.6165, 0.7812], ["O", 0.323, 0.4624, 0.5023], ["O", 0.6158, 0.1615, 0.6278], ["O", 0.3352, 0.6009, 0.3787], ["O", 0.9907, 0.7732, 0.7828], ["O", 0.904, 0.58, 0.2814], ["O", 0.9335, 0.7694, 0.5099], ["O", 0.9733, 0.1176, 0.301], ["Er", 0.2306, 0.174, 0.7372], ["Si", 0.492, 0.5949, 0.5019], ["Er", 0.835, 0.3258, 0.7912], ["O", 0.118, 0.7447, 0.6918], ["O", 0.2705, 0.8438, 0.4447], ["Si", 0.0504, 0.5705, 0.6855], ["O", 0.3979, 0.2956, 0.5528], ["O", 0.2186, 0.3371, 0.8909], ["Si", 0.15, 0.3942, 0.7382], ["O", 0.2448, 0.3326, 0.2865], ["O", 0.0951, 0.9882, 0.6853], ["Er", 0.2959, 0.0485, 0.8566], ["O", 0.6756, 0.4801, 0.6101], ["Er", 0.2689, 0.9, 0.361], ["Er", 0.0673, 0.1578, 0.6199], ["Si", 0.6586, 0.0362, 0.3548], ["Er", 0.2896, 0.5698, 0.3006], ["O", 0.6984, 0.9134, 0.37], ["Er", 0.4548, 0.4459, 0.6304], ["Si", 0.2763, 0.2474, 0.3943], ["O", 0.9618, 0.9175, 0.4183], ["O", 0.3052, 0.4209, 0.7516], ["Si", 0.2831, 0.2964, 0.5138], ["Si", 0.4598, 0.9451, 0.269], ["O", 0.5258, 0.4065, 0.2321], ["Er", 0.8821, 0.4273, 0.344], ["O", 0.0592, 0.6294, 0.3864], ["Si", 0.0659, 0.843, 0.6569], ["O", 0.7475, 0.6674, 0.3658], ["O", 0.327, 0.0196, 0.7695], ["O", 0.2388, 0.377, 0.6039], ["O", 0.4883, 0.7262, 0.4721], ["O", 0.1697, 0.5505, 0.718], ["O", 0.8111, 0.1304, 0.8343], ["Er", 0.6886, 0.5659, 0.286], ["Er", 0.194, 0.5912, 0.4419], ["O", 0.0325, 0.5361, 0.6239], ["O", 0.8569, 0.7805, 0.2617], ["Er", 0.5372, 0.2087, 0.5499], ["Si", 0.3633, 0.34, 0.865], ["Er", 0.0183, 0.1521, 0.8422], ["Si", 0.0956, 0.2672, 0.3188], ["O", 0.1408, 0.8851, 0.6021], ["O", 0.4342, 0.7792, 0.8044], ["O", 0.4167, 0.3842, 0.37], ["O", 0.4736, 0.9091, 0.2082], ["O", 0.5063, 0.987, 0.3823], ["O", 0.3112, 0.2443, 0.4563], ["O", 0.5786, 0.5518, 0.4598], ["Si", 0.5554, 0.8151, 0.6789], ["Er", 0.1968, 0.8356, 0.5286], ["O", 0.7486, 0.0447, 0.4929], ["Er", 0.411, 0.2484, 0.2949], ["O", 0.0532, 0.3544, 0.7907], ["O", 0.3957, 0.0461, 0.2816], ["O", 0.6505, 0.1595, 0.7532], ["O", 0.1904, 0.6446, 0.5259], ["O", 0.5063, 0.6475, 0.6894], ["O", 0.179, 0.8095, 0.8502], ["O", 0.7014, 0.8999, 0.7155], ["O", 0.8748, 0.9557, 0.5763], ["Er", 0.9319, 0.9957, 0.492], ["O", 0.4231, 0.2525, 0.8956], ["H", 0.5639, 0.9632, 0.1915], ["H", 0.5752, 0.7491, 0.2805], ["H", 0.0751, 0.7445, 0.1922], ["H", 0.4828, 0.415, 0.2005], ["H", 0.7375, 0.748, 0.8353], ["H", 0.8486, 0.5893, 0.868], ["H", 0.6823, 0.391, 0.8645], ["H", 0.2285, 0.4103, 0.9145]]}, "structure_after_r2scan": {"lattice_angstrom": [[10.97, 0.0, 0.0], [-5.485, 9.5, 0.0], [0.0, 0.0, 25.507]], "sites_fractional": [["W", 0.1768, 0.6341, 0.0472], ["S", 0.8434, 0.2999, 0.9859], ["S", 0.8437, 0.3006, 0.1091], ["W", 0.3441, 0.9671, 0.0476], ["S", 0.01, 0.6335, 0.9856], ["S", 0.01, 0.6339, 0.1084], ["W", 0.1771, 0.1339, 0.0478], ["S", 0.8432, 0.8006, 0.9858], ["S", 0.8446, 0.8006, 0.1092], ["W", 0.3441, 0.4675, 0.0487], ["S", 0.0101, 0.1332, 0.9859], ["S", 0.0101, 0.1335, 0.1093], ["W", 0.5098, 0.8002, 0.0477], ["S", 0.1774, 0.4671, 0.9868], ["S", 0.176, 0.4674, 0.1094], ["W", 0.5115, 0.3008, 0.0482], ["S", 0.1784, 0.9682, 0.9858], ["S", 0.1771, 0.9669, 0.1089], ["W", 0.6776, 0.634, 0.0477], ["S", 0.3455, 0.3018, 0.9881], ["S", 0.3439, 0.3001, 0.11], ["W", 0.8437, 0.9667, 0.0477], ["S", 0.5099, 0.6333, 0.9865], ["S", 0.5115, 0.6348, 0.1097], ["W", 0.6771, 0.1337, 0.0478], ["S", 0.344, 0.8008, 0.9857], ["S", 0.3417, 0.799, 0.1085], ["W", 0.8435, 0.4669, 0.0473], ["S", 0.5113, 0.1345, 0.9863], ["S", 0.5104, 0.1333, 0.1094], ["W", 0.0104, 0.8008, 0.047], ["S", 0.6766, 0.467, 0.9859], ["S", 0.6783, 0.468, 0.1094], ["W", 0.0098, 0.2997, 0.0477], ["S", 0.6767, 0.9668, 0.9862], ["S", 0.6767, 0.9668, 0.1092], ["O", 0.6154, 0.8569, 0.6154], ["O", 0.4584, 0.886, 0.6932], ["O", 0.5147, 0.6539, 0.3018], ["Er", 0.8808, 0.6932, 0.4357], ["O", 0.4864, 0.9961, 0.5467], ["Er", 0.6613, 0.9796, 0.7864], ["O", 0.918, 0.6986, 0.8768], ["Er", 0.8132, 0.2837, 0.4667], ["Si", 0.9763, 0.7581, 0.2753], ["O", 0.7939, 0.4317, 0.8438], ["O", 0.1151, 0.1708, 0.5271], ["Er", 0.7265, 0.0655, 0.5809], ["O", 0.1277, 0.2583, 0.393], ["O", 0.4172, 0.2563, 0.677], ["O", 0.0787, 0.7903, 0.2248], ["Er", 0.7557, 0.7383, 0.587], ["Si", 0.0334, 0.8106, 0.8362], ["Er", 0.2788, 0.8047, 0.7578], ["Er", 0.5277, 0.9607, 0.4652], ["Er", 0.8865, 0.8743, 0.7314], ["O", 0.5734, 0.1951, 0.468], ["O", 0.0315, 0.4137, 0.4781], ["Er", 0.5031, 0.1148, 0.6968], ["Er", 0.8908, 0.9208, 0.3438], ["O", 0.7742, 0.3352, 0.544], ["Er", 0.5464, 0.6793, 0.3942], ["O", 0.2803, 0.1276, 0.3759], ["O", 0.3221, 0.7975, 0.3035], ["Er", 0.0994, 0.4404, 0.5586], ["O", 0.4829, 0.4982, 0.8422], ["O", 0.0169, 0.0716, 0.7628], ["O", 0.1174, 0.2861, 0.6883], ["O", 0.5349, 0.6101, 0.5622], ["O", 0.601, 0.0123, 0.2937], ["O", 0.9063, 0.4686, 0.7098], ["O", 0.9297, 0.2474, 0.6014], ["O", 0.7607, 0.1988, 0.3754], ["O", 0.6237, 0.3734, 0.3354], ["O", 0.0633, 0.863, 0.3227], ["O", 0.8933, 0.7613, 0.6556], ["Er", 0.5679, 0.3615, 0.4219], ["O", 0.7195, 0.7954, 0.798], ["Er", 0.8006, 0.401, 0.6253], ["O", 0.0527, 0.4087, 0.3304], ["O", 0.2779, 0.2264, 0.8116], ["O", 0.081, 0.9731, 0.8562], ["O", 0.7926, 0.4564, 0.4267], ["Er", 0.4926, 0.6255, 0.7776], ["O", 0.317, 0.4656, 0.5001], ["O", 0.6337, 0.1829, 0.6283], ["O", 0.3265, 0.6147, 0.3851], ["O", 0.9767, 0.779, 0.7769], ["O", 0.8923, 0.5877, 0.2895], ["O", 0.8568, 0.7689, 0.5125], ["O", 0.9629, 0.1252, 0.3133], ["Er", 0.2368, 0.1817, 0.7286], ["Si", 0.4842, 0.5946, 0.5026], ["Er", 0.8475, 0.3282, 0.7875], ["O", 0.1191, 0.7535, 0.6869], ["O", 0.2891, 0.8603, 0.4571], ["Si", 0.0545, 0.579, 0.6825], ["O", 0.4081, 0.2993, 0.5563], ["O", 0.2288, 0.3316, 0.8859], ["Si", 0.1649, 0.4076, 0.7324], ["O", 0.2324, 0.3425, 0.2965], ["O", 0.1004, 0.0001, 0.6761], ["Er", 0.3049, 0.0542, 0.8425], ["O", 0.6721, 0.4948, 0.6142], ["Er", 0.2508, 0.9062, 0.3708], ["Er", 0.0571, 0.1568, 0.6153], ["Si", 0.6446, 0.0396, 0.3561], ["Er", 0.2761, 0.5758, 0.3085], ["O", 0.6841, 0.9174, 0.3749], ["Er", 0.4579, 0.4423, 0.6291], ["Si", 0.2721, 0.257, 0.4046], ["O", 0.9621, 0.9179, 0.4214], ["O", 0.32, 0.4347, 0.7456], ["Si", 0.2793, 0.3049, 0.5251], ["Si", 0.4338, 0.9469, 0.2754], ["O", 0.5133, 0.4126, 0.2414], ["Er", 0.8678, 0.4362, 0.3501], ["O", 0.0554, 0.6643, 0.3991], ["Si", 0.0637, 0.8488, 0.6502], ["O", 0.7394, 0.6787, 0.3705], ["O", 0.3312, 0.0259, 0.7584], ["O", 0.2401, 0.3632, 0.5888], ["O", 0.497, 0.7365, 0.4744], ["O", 0.1791, 0.5646, 0.7142], ["O", 0.8304, 0.1392, 0.8304], ["Er", 0.6777, 0.5723, 0.2934], ["Er", 0.191, 0.6135, 0.4465], ["O", 0.0363, 0.543, 0.6211], ["O", 0.8422, 0.7848, 0.2683], ["Er", 0.5488, 0.2195, 0.5505], ["Si", 0.3751, 0.341, 0.858], ["Er", 0.0354, 0.1621, 0.8342], ["Si", 0.0856, 0.2759, 0.3307], ["O", 0.1314, 0.8778, 0.5936], ["O", 0.4478, 0.7905, 0.795], ["O", 0.4096, 0.393, 0.3768], ["O", 0.4411, 0.9184, 0.2128], ["O", 0.493, 0.9926, 0.3843], ["O", 0.3185, 0.2554, 0.4648], ["O", 0.5752, 0.5541, 0.4612], ["Si", 0.5677, 0.8276, 0.6755], ["Er", 0.2647, 0.8513, 0.5414], ["O", 0.7586, 0.0627, 0.4937], ["Er", 0.3989, 0.2571, 0.3038], ["O", 0.0651, 0.3578, 0.784], ["O", 0.3785, 0.0533, 0.2912], ["O", 0.6559, 0.1623, 0.7555], ["O", 0.218, 0.651, 0.5317], ["O", 0.5205, 0.6627, 0.6893], ["O", 0.1896, 0.8183, 0.8349], ["O", 0.7112, 0.9228, 0.7119], ["O", 0.8745, 0.9749, 0.5799], ["Er", 0.9236, 0.9932, 0.4947], ["O", 0.4323, 0.2477, 0.886], ["H", 0.535, 0.9704, 0.1988], ["H", 0.5598, 0.7496, 0.2885], ["H", 0.0437, 0.7226, 0.1967], ["H", 0.4656, 0.4277, 0.2127], ["H", 0.7506, 0.7652, 0.8285], ["H", 0.8712, 0.5985, 0.8648], ["H", 0.7043, 0.3956, 0.8612], ["H", 0.2384, 0.4076, 0.9079]]}, "definitions": "The barrier for holes is the channel's valence edge less the insulator's, and that for electrons is the insulator's conduction edge less the channel's. By our own rule, the glass's valence edge passes over one filled level for every 20 anions, which in oxides usually puts it 0.2 to 0.7 eV under the highest, and with nitrogen can put it further. Its conduction edge passes over up to as many empty levels that are spread over fewer than ten atoms.", "run_times": ["r²SCAN and HSE06 on the channel in our DFT code, 2 runs (3 to 12 atoms): 22 to 28 s each on 16 vCPUs (AMD EPYC, Intel Xeon).", "melt, quench and vibrations of the glass with PET-MAD, 6 runs (106 atoms): 1,964 to 2,140 s each on 4 vCPUs (AMD EPYC).", "r²SCAN relaxation of the glass in our DFT code, 6 runs (106 atoms): 131 to 493 s each on 16 vCPUs (AMD EPYC, Intel Xeon).", "levels of the glass in our DFT code, once with HSE06 and twice with dielectric-dependent PBE0, 6 runs (106 atoms): 230 to 406 s each on 16 vCPUs (AMD EPYC, Intel Xeon).", "melt and quench of the film with PET-MAD, 16 runs (126 atoms): 1,386 to 2,159 s each on 4 vCPUs (AMD EPYC).", "relaxation of the sheet on the film with PET-MAD and D3, 16 runs (162 atoms): 389 to 537 s each on 4 vCPUs (AMD EPYC).", "r²SCAN+rVV10 relaxation of the stack in our DFT code, 16 runs (162 atoms): 60 to 355 s each on 16 vCPUs (AMD EPYC, Intel Xeon)."]}